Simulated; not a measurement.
{"formula": "Na5GaGe2", "space_group": "P2_1/m", "property": "refractive index and optical absorption", "method": {"name": "r²SCAN by independent particles, moved to HSE06's gap, without excitons, local fields, phonons or spin–orbit coupling", "program": "dft", "known_error": "In our tests on 54 crystals with direct gaps over 1.2 eV, it missed the refractive index measured below the gap by 3% on average, while Abbe numbers were about a quarter too high, and absorption near the edge was often only half the measured."}, "notes": ["Coordinates of k are in the reciprocal axes of the conventional cell."], "caution": "The crystal's structure or ground state is in some doubt; see the notes after the results.", "values": {"refractive_index_at_long_wavelengths": 3.63, "electronic_permittivity": 13.1, "refractive_index_at_589_nm": 3.24, "refractive_index_at_589_nm_by_polarisation": {"at 46° from c": 3.93, "at 38° from a": 2.91, "along b": 3.05}, "birefringence_at_long_wavelengths": 1.315, "birefringence_at_589_nm": 1.02, "abbe_number": null, "onset_of_direct_absorption_at_1_per_μm_eV": 1.02, "onset_above_band_gap_eV": 0.63, "onset_of_direct_absorption_at_10_per_μm_eV": 1.3, "direct_absorption_at_589_nm_per_μm": 57, "efficiency_of_an_ideal_solar_cell_0.5_μm_thick_by_direct_absorption_percent": 6.2}, "structure": {"cell": {"a": 5.586, "b": 9.226, "c": 8.24, "beta": 98.03}, "sites": [["Na", "2e", 0.0665, 0.25, 0.4828], ["Na", "4f", 0.1808, 0.573, 0.8853], ["Na", "4f", 0.4052, 0.5768, 0.3108], ["Ga", "2e", 0.3101, 0.25, 0.0947], ["Ge", "2e", 0.07, 0.25, 0.8396], ["Ge", "2e", 0.5398, 0.25, 0.3548]], "relaxed_in": "r²SCAN", "starting_structure": "a calculated one from the Materials Project"}, "ground_state": {"method": "r²SCAN", "program": "dft", "energy_above_hull_meV_per_atom": 0, "magnetic_order": "none"}, "notes_on_the_results": {"notes": ["Every transition is moved up by 0.13 eV, which makes the least direct gap 1.00 eV, as in HSE06. The band gap in HSE06 is 0.39 eV, and without phonons nothing is absorbed between the two.", "The transition across r²SCAN's least direct gap, at a point near k = (0, 0.42, 0), is weak: its Kane energy 2|p|²/m is 0.47 eV, as a mean over polarisations. The first transition at that point whose mean Kane energy is 1 eV or more lies 0.66 eV higher.", "The polarisations' onsets lie close together: their spread, from where one reaches 1 per μm to where all do, is 0.06 eV.", "Up to 8 eV, the mean ε₂, smoothed, has a peak of 19 at 1.7 eV.", "Light of 589 nm lies above the direct gap, so the index there is the real part of a complex one, which we haven't tested and which can change fast with the wavelength. The mean index doesn't rise from 656 nm to 486, where it is 3.89 and 2.93, so it has no Abbe number.", "Sunlight (AM1.5G) offers 67.0 mA/cm² above the band gap of 0.39 eV, of which a film 500 nm thick on a mirror, with no reflection at its front, absorbs 47.5 by direct transitions. With only the radiative loss of a perfect absorber with that gap, a film's efficiency would be 6.2%. With so indirect a gap a real film also absorbs with a phonon's help, as silicon does, and could be far more efficient.", "The onsets share the error of HSE06's gap. In our tests on 27 semiconductors to which it gave under 1 eV, HSE06 missed the measured gap by 0.2 eV on average.", "The remaining notes are on the crystal's structure and ground state.", "In r²SCAN, a gap as narrow as this crystal's is often half the real one, or less."]}, "run_times": {"this_property": ["HSE06 single point with band energies (16 atoms, 45 k-points, bands at 12 k-points): 38 s on 32 vCPUs (AMD EPYC).", "r²SCAN single point with independent-particle optics, 2 runs (16 atoms, 84 k-points): 20 s (1 k-point for the optics, 25 empty bands) and 7.9 min (76 empty bands) on 16 vCPUs (AMD EPYC).", "Together these used 2.5 vCPU-hours."]}}